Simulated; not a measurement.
{"formula": "Mg6Rh2Ag", "space_group": "P4_2/mnm", "property": "relaxed structure and formation energy", "method": {"name": "r²SCAN", "program": "dft", "known_error": "On alloys and other crystals with few anions or none in our tests, it missed measured formation enthalpies by 0.05 eV per atom and volumes by 1.5% on average. Its competing phases and elements may have used any of our builds. Put on one zero, their energies agreed within 0.13 meV per atom in nine of ten, but about one magnetic run in fifty ended in another state."}, "notes": ["A learned potential took the relaxation's first steps, and DFT finished it. No distortion of lower symmetry was looked for, except any that an order of spins or orbitals brings, so the crystal may be unstable against one.", "The hull is built from a list of measured and predicted phases of these elements, in the same method. Most of those were relaxed by a learned potential and then loosely by DFT, which in a few left the potential's cell as it was.", "In our tests the cohesive energies of 22 transition metals missed by 0.4 eV per atom on average, and a compound carries its elements' errors in proportion.", "The states at the Fermi level are averaged over about 0.1 eV.", "A label such as Mg1 counts that element's sites, in the structure's order.", "The formation energy is relative to hcp Mg, fcc Rh and fcc Ag.", "Our list of phases has no other structure of this formula, so none was compared."], "values": {"formation_energy_eV_per_atom": -0.298, "energy_above_hull_meV_per_atom": 44, "cohesive_energy_eV_per_atom": 2.97, "band_gap_eV": 0.0, "states_at_fermi_level_per_eV_per_atom": 0.41, "unenhanced_sommerfeld_coefficient_mJ_per_K2_per_mol_of_atoms": 0.97, "density_g_per_cm3": 4.89, "volume_Å3_per_atom": 17.33, "magnetic_order": "none", "dimensions_of_bonding": 3, "is_polar": false, "nearest_neighbours_Å": {"Mg–Ag": 2.7, "Mg–Rh": 2.8}, "neighbours": {"Mg1": "2 Ag at 2.72 Å, 4 Rh (2 at 2.85 and 2 at 2.97 Å) and 6 Mg (2 at 2.90 and 4 at 2.99 Å)", "Mg2": "1 Ag at 2.70 Å, 3 Rh (2 at 2.80 and 1 at 2.81 Å) and 8 Mg at 2.90 to 3.13 Å", "Rh": "10 Mg at 2.80 to 2.97 Å and 2 Ag at 3.18 Å [cuboctahedron]", "Ag": "8 Mg (4 at 2.70 and 4 at 2.72 Å) and 4 Rh at 3.18 Å [distorted cuboctahedron]"}, "lowest_mixture_of_other_formulas": [{"formula": "Mg2Rh", "space_group": "I4/mmm", "share_of_atoms": 0.589, "formation_energy_eV_per_atom": -0.429, "structure_is_from": "the Materials Project"}, {"formula": "MgAg", "space_group": "Pm-3m", "share_of_atoms": 0.222, "formation_energy_eV_per_atom": -0.211, "structure_is_from": "the Materials Project"}, {"formula": "Mg44Rh7", "space_group": "F-43m", "share_of_atoms": 0.189, "formation_energy_eV_per_atom": -0.228, "structure_is_from": "the Materials Project"}], "energy_above_that_mixture_meV_per_atom": 44}, "structure": {"cell": {"a": 8.482, "c": 4.337}, "sites": [["Mg", "4f", 0.3634, 0.3634, 0], ["Mg", "8i", 0.0252, 0.317, 0], ["Rh", "4g", 0.3057, 0.6943, 0], ["Ag", "2a", 0, 0, 0]], "relaxed_in": "r²SCAN", "before_relaxation": {"source": "a calculated one from the Alexandria database", "space_group": "P4_2/mnm", "cell": {"a": 8.609, "c": 4.298}, "sites": [["Mg", "4f", 0.3602, 0.3602, 0], ["Mg", "8i", 0.0227, 0.3174, 0], ["Rh", "4g", 0.3066, 0.6934, 0], ["Ag", "2a", 0, 0, 0]]}}, "notes_on_the_results": {"notes": ["No lower state came from starting with parallel or opposed spins."]}, "run_times": {"relaxation_and_ground_state": ["The learned potential PET-MAD, first guess at the structure, which DFT may not use (18 atoms): 12 s on 4 vCPUs (Intel Xeon).", "r²SCAN single point, 6 runs (18 atoms): from 13 s (128 k-points, light settings) to 29 s (108 k-points, spin-polarised, light settings) on 4 vCPUs (Intel Xeon), summing to 2.1 min.", "r²SCAN single point, 6 runs: from 6 s (18 atoms, 108 k-points, spin-polarised, light settings) to 47 s (36 atoms, 4×4×4 k-mesh, spin-polarised, light settings) on 16 vCPUs, summing to 2.9 min.", "r²SCAN relaxation (18 atoms, 160 k-points, 5 steps): 14 s on 16 vCPUs (Intel Xeon).", "r²SCAN single point with band energies (18 atoms, 160 k-points, bands at 93 k-points): 8 s on 16 vCPUs (AMD EPYC).", "Together these used 61 vCPU-minutes."]}}